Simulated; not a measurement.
{"title": "On GaF₃(01-12) at its fivefold site, one Ga atom takes 2 PMe₃", "sort": "ligand addition", "process": "A model of a step in thermal atomic layer etching. Materials and reagents are varied systematically, so this pair needn't be a known or workable etch.", "surface": "GaF₃(01-12) at its fivefold site. The reacting atom is one of the top Ga atoms, chosen for its low coordination. It starts with 5 F as neighbours, of which no F is terminal.", "notation": "Each energy is that of its equation's right side less the left, so it's negative where energy is released. What isn't in square brackets is a gas. PMe₃ is trimethylphosphine.", "series": [{"series": "On fluorides and fluorinated surfaces, a metal atom takes 2 PMe₃", "what_changes": "the surface", "here": "GaF₃(01-12) at its fivefold site"}, {"series": "On surfaces of GaF₃, a metal atom takes 2 PMe₃", "what_changes": "the face or the site", "here": "GaF₃(01-12) at its fivefold site"}, {"series": "On the fivefold site of the (01-12) face of a trifluoride of corner-sharing octahedra, a metal atom takes 2 PMe₃", "what_changes": "the compound", "here": "GaF₃"}, {"series": "On GaF₃(01-12) at its fivefold site, one Ga atom takes 2 of a neutral base", "what_changes": "the ligand", "here": "PMe₃"}, {"series": "On GaF₃(01-12) at its fivefold site, one Ga atom takes one PMe₃ after another", "what_changes": "their number", "here": 2}], "method": {"slab": "The slab was cut from the crystal, at r²SCAN+rVV10's lattice, as a stoichiometric and nonpolar one whose ending the learned potential PET-MAD chose. Both its sides were relaxed in r²SCAN+rVV10 before its lowest atoms were held. For this record DFT relaxed all but the 56 held atoms of the slab's 192 (Ga₄₈F₁₄₄), in a periodic cell of 14.21 by 14.21 Å at 86° (2.01 nm²) that is 30 Å high.", "dft": "Plane-wave PAW DFT in our DFT code, with a cutoff of 570 eV (around which the plane waves fade out), the Γ point alone, Gaussian smearing of 0.02 eV and a dipole correction. Each gas is one molecule in a box, at the same cutoff. Structures were converged on r²SCAN+rVV10's own forces, to 0.03 eV/Å unless a doubt says otherwise, by our optimiser, in which a learned potential only chooses the next point. Each energy is then a single point with a search for lower electronic states, magnetic ones included. The values in HSE06-D3(BJ), rev-vdW-DF2, RPBE and ωB97M-V are such single points on r²SCAN+rVV10's structures, and not those methods' own minima or saddles. RPBE has no dispersion term, so can put a state that dispersion binds, as it does a large adsorbed molecule, far too high.", "search": "Each changed surface was searched with the potential PET-MAD-S 1.6, learned from r²SCAN without spin, with D3(BJ) added, in 144 to 480 relaxations from random starts, short hot dynamics, ligands placed anew and hops of anions. Only forms in which every ligand is whole and bonded to the reacting atom, and no other metal atom has moved by over 1.6 Å, were counted. Those counts include a deeper search, from new starts and with more moves of anions, for the surface without its Ga atom and 3 F. The vacancy was also searched without the limit on moves. More starts were then made from these states' forms and their relatives' (with other ligands, or more or fewer, on this slab or a like one), and most were first relaxed and ranked with a second learned potential. Such a start led DFT to the given form of [the surface without its Ga atom and 3 F, with its other metal atoms free to change sites]. This record's counts and times leave out that ranking, and the starts that weren't kept. Molecules' shapes and spins were searched with the learned potential OrbMol-v2. DFT relaxed the lowest one or few of each, and its own lowest is given. A lower form may exist.", "crystal": "The bulk crystal is GaF₃ in the space group R-3c, relaxed in r²SCAN+rVV10, with a 5×5×5 mesh of k-points."}, "known_errors": ["This sort of step hasn't been checked against measurements on surfaces.", "A search with twice the effort and another seed led DFT to a form of one of the changed surfaces over 0.1 eV lower in 11 of 46 repeated cases (by up to 1.33 eV). Those repeats were made without any deeper search. On halides, slabs with 1.5 to 2.1 times the atoms changed 12 cases' energies by 0.076 eV on average (2.1% of their mean size), and by at most 0.22. VASP, on the same structures and where it found the same total moments, changed 26 cases' energies by 0.035 eV on average (1.3% of their mean size), and by at most 0.18. A finer k-mesh changed 24 cases' energies by 0.007 eV on average (0.2% of their mean size), and by at most 0.08.", "With two or more ligands on the atom, one search alone can miss a far lower form. ", "Molecules and crystals passed our check of the changes between like cases, against measured or tabulated enthalpies, which include the vibrations that these energies lack. r²SCAN+rVV10's mean errors, with their shares of the enthalpies' mean size, were 0.17 eV (5%) for 19 sublimations of halides, 0.10 eV (9%) for 13 gaseous dimers and adducts, 0.31 eV (33%) for 9 gas reactions that each exchange two to four F for Cl (half of it from InF₃ alone) and 0.33 eV (35%) for 4 reactions that form gaseous acetylacetonates. In the first two groups its values mostly lie above the enthalpies. On r²SCAN+rVV10's structures the four shares were 4, 8, 50 and 52% in HSE06-D3(BJ); 11, 10, 39 and 46% in rev-vdW-DF2; 43, 42, 41 and 53% in RPBE; 4, 5, 35 and 24% in ωB97M-V.", "Energies are electronic ones, extrapolated to no smearing, with no zero-point, thermal or entropy terms and no spin–orbit coupling. They hold for this slab and coverage, and the slab's size wasn't varied for this case.", "These are differences between minima. No barrier was calculated, nor any decomposition of the ligands, and each gas is the one written molecule, though some would condense or form larger ones."], "values": [{"quantity": "energy for the atom to leave as its plain halide", "definition": "[the starting surface] → [the surface without its Ga atom and 3 F] + GaF₃", "eV": {"r²SCAN+rVV10": 4.76, "HSE06-D3(BJ)": 4.23, "rev-vdW-DF2": 3.73, "RPBE": 2.28, "ωB97M-V": 4.55}, "agreement": "The 4 methods with dispersion agree on the sign, and span 1.03 eV, or 22% of r²SCAN+rVV10's value. RPBE, without dispersion, has the same sign as r²SCAN+rVV10."}, {"quantity": "energy of the whole removal from this site", "definition": "[the starting surface] + 2 PMe₃ → [the surface without its Ga atom and 3 F] + GaF₃(PMe₃)₂", "eV": {"r²SCAN+rVV10": 2.12, "HSE06-D3(BJ)": 1.73, "rev-vdW-DF2": 1.41, "RPBE": 0.55, "ωB97M-V": 2.17}, "agreement": "The 4 methods with dispersion agree on the sign, and span 0.76 eV, or 36% of r²SCAN+rVV10's value. RPBE, without dispersion, has the same sign as r²SCAN+rVV10."}, {"quantity": "energy of the vacancy's healing", "definition": "[the surface without its Ga atom and 3 F] → [the surface without its Ga atom and 3 F, with its other metal atoms free to change sites]", "eV": {"r²SCAN+rVV10": -1.06, "HSE06-D3(BJ)": -1.05, "rev-vdW-DF2": -1.06, "RPBE": -1.36, "ωB97M-V": -1.1}, "agreement": "The 4 methods with dispersion agree on the sign, and span 0.05 eV, or 5% of r²SCAN+rVV10's value. RPBE, without dispersion, has the same sign as r²SCAN+rVV10."}, {"quantity": "energy of the whole removal from the bulk crystal", "definition": "[one Ga atom's share of the bulk crystal] + 2 PMe₃ → GaF₃(PMe₃)₂", "eV": {"r²SCAN+rVV10": 0.29, "HSE06-D3(BJ)": 0.03, "rev-vdW-DF2": -0.11, "RPBE": -0.6, "ωB97M-V": 0.37}, "agreement": "The 4 methods with dispersion disagree on the sign, and span 0.48 eV, or 166% of r²SCAN+rVV10's value. RPBE, without dispersion, has the opposite sign to r²SCAN+rVV10."}], "notes": ["In 144 relaxations, from the site as it was prepared, the potential found no minimum for the Ga atom with 2 PMe₃ on it, or for a state on the way to it. Most often a ligand was no longer bonded to the reacting atom. So the values that need it aren't given.", "The energies of leaving and removal are to the vacancy at the atom's own site. Adding the energy of healing gives them once its neighbours have moved."], "states": {"about": "All of these are r²SCAN+rVV10's, unless a key names another method. An atom's number is its place in the cell, and a bonded neighbour is any atom within about 1.3 times the sum of the covalent radii. A slab's gap and edges are those of the whole thin slab at its k-points, surface states and underside included, so they aren't the material's own. Where a molecule has no bound empty level, its LUMO is a state of its box. The dipole is the whole cell's, and is positive where its positive end is on top. Numbers differ from state to state. Positions are those of the reacting atom, its ligands and their bonded neighbours, or of the atoms around a vacancy, with the vacuum along +z.", "each": [{"state": "the starting surface", "formula": "Ga₄₈F₁₄₄", "bonded_neighbours_Å": {"Ga44": "F173 1.83, F96 1.84, F172 1.84, F171 1.85, F175 1.85"}, "bonds_that_tie_it_to_the_surface_Å": {"Ga44": [1.83, 1.84, 1.84, 1.85, 1.85]}, "bader_charges_e": {"Ga44": 2.23}, "gap_eV": {"r²SCAN+rVV10": 4.49, "HSE06-D3(BJ)": 6.03}, "band_edges_from_the_vacuum_eV": {"r²SCAN+rVV10": {"highest_filled": -10.25, "lowest_empty": -5.76}, "HSE06-D3(BJ)": {"highest_filled": -11.43, "lowest_empty": -5.4}}, "dipole_e_Å": 0.0, "positions_Å": "Ga44 1.17 7.77 14.68; F96 -0.48 7.32 15.37; F171 2.97 8.10 14.45; F172 1.01 9.45 15.44; F173 0.60 8.18 12.99; F175 1.55 5.98 14.48"}, {"state": "the surface with 1 PMe₃ on its Ga atom", "formula": "Ga₄₈PC₃H₉F₁₄₄", "other_starts_relaxed_by_dft_lie_higher_by_eV": [0.28], "bonded_neighbours_Å": {"Ga44": "F96 1.92, F171 1.92, F175 1.93, F172 1.93, F173 1.99, P193 2.42"}, "bonds_that_tie_it_to_the_surface_Å": {"Ga44": [1.92, 1.92, 1.93, 1.93, 1.99]}, "ligands'_bonds_to_metal_atoms_Å": ["PMe₃: P193–Ga44 2.42"], "rise_from_its_starting_place_Å": 0.39, "bader_charges_e": {"Ga44": 1.96, "P193": 1.81, "sum over the ligands": 0.47}, "gap_eV": {"r²SCAN+rVV10": 3.55, "HSE06-D3(BJ)": 4.49}, "dipole_e_Å": 1.17}, {"state": "PMe₃", "formula": "PC₃H₉", "bader_charges_e": {"P1": 1.6}}, {"state": "the surface without its Ga atom and 3 F", "formula": "Ga₄₇F₁₄₁", "other_starts_relaxed_by_dft_lie_higher_by_eV": [0.08, 0.1, 0.12, 0.19], "bonded_neighbours_Å": {"F170": "Ga40 1.77", "F172": "Ga44 1.72", "F95": "Ga15 1.73", "Ga47": "F180 1.72, F158 1.84, F173 1.89, F166 1.92, F76 1.93", "Ga44": "F172 1.72, F168 1.85, F169 1.89, F98 1.91, F171 1.92", "Ga45": "F179 1.72, F140 1.83, F127 1.86, F148 1.94, F167 1.97", "Ga31": "F174 1.86, F138 1.87, F141 1.90, F139 1.91, F137 1.92, F140 1.94"}, "gap_eV": {"r²SCAN+rVV10": 4.33, "HSE06-D3(BJ)": 5.87}, "dipole_e_Å": 0.64, "positions_Å": "Ga31 8.52 7.81 14.83; Ga44 1.09 4.17 14.93; Ga45 5.00 7.67 15.12; Ga47 1.45 11.27 14.92; F95 12.64 7.85 16.36; F170 0.66 8.26 12.97; F172 1.39 5.84 15.25"}, {"state": "GaF₃(PMe₃)₂", "formula": "GaP₂C₆H₁₈F₃", "bonded_neighbours_Å": {"Ga1": "F4 1.82, F2 1.82, F3 1.82, P18 2.43, P5 2.43"}, "bader_charges_e": {"Ga1": 1.85, "F2": -0.78, "F3": -0.78, "F4": -0.78, "P5": 1.78, "P18": 1.78}, "homo_lumo_gap_eV": {"r²SCAN+rVV10": 5.82, "HSE06-D3(BJ)": 6.13}, "positions_Å": "Ga1 9.04 11.03 8.85; F2 8.88 10.65 7.08; F3 7.56 11.47 9.82; F4 10.67 10.96 9.66; P5 9.37 13.38 8.32; C6 9.60 14.42 9.79; C7 10.82 13.70 7.28; C8 7.97 14.10 7.43; H9 10.47 14.07 10.34; H10 8.72 14.32 10.43; H11 9.73 15.47 9.52; H12 10.94 14.76 7.06; H13 11.71 13.34 7.80; H14 10.72 13.14 6.35; H15 7.83 13.55 6.50; H16 8.14 15.16 7.20; H17 7.08 13.99 8.03; P18 8.68 8.69 9.39; C19 8.72 8.34 11.17; C20 7.08 8.05 8.82; C21 9.91 7.57 8.66; H22 7.95 8.94 11.66; H23 8.56 7.28 11.38; H24 9.69 8.65 11.56; H25 7.02 8.18 7.74; H26 6.29 8.65 9.28; H27 6.94 7.00 9.08; H28 9.73 6.53 8.91; H29 9.89 7.70 7.57; H30 10.90 7.87 9.01"}, {"state": "GaF₃", "formula": "GaF₃", "bonded_neighbours_Å": {"Ga1": "F4 1.72, F2 1.72, F3 1.72"}, "bader_charges_e": {"Ga1": 2.07, "F4": -0.69}}, {"state": "the surface without its Ga atom and 3 F, with its other metal atoms free to change sites", "formula": "Ga₄₇F₁₄₁", "other_starts_relaxed_by_dft_lie_higher_by_eV": [0.74, 0.94, 0.95, 1.15, 1.26], "bonded_neighbours_Å": {"F172": "Ga45 1.95, Ga44 1.96", "Ga45": "F95 1.85, F170 1.86, F169 1.90, F172 1.95, F97 1.98, F96 1.99", "F169": "Ga45 1.90, Ga47 1.97", "F170": "Ga45 1.86, Ga40 1.89", "F95": "Ga45 1.85, Ga15 1.92", "Ga15": "F174 1.71, F179 1.89, F99 1.90, F177 1.91, F95 1.92", "Ga31": "F139 1.72, F138 1.84, F137 1.90, F166 1.91, F127 2.01", "Ga16": "F102 1.85, F101 1.87, F100 1.89, F177 1.90, F99 1.91, F98 1.93"}, "gap_eV": {"r²SCAN+rVV10": 4.44, "HSE06-D3(BJ)": 5.98}, "dipole_e_Å": 0.3}]}, "run_times": ["r²SCAN+rVV10 relaxation in our DFT code, with the learned potential PET-MAD choosing the steps, 14 runs (188 to 205 atoms): 59 to 362 s each on 16 vCPUs (AMD EPYC, AMD EPYC 9755, Intel Xeon).", "r²SCAN+rVV10 single point in our DFT code, with a search for lower electronic states, 14 runs (188 to 205 atoms): 98 to 341 s each on 16 vCPUs (AMD EPYC, AMD EPYC 9755, AMD EPYC 9R45, Intel Xeon).", "search for low forms with the learned potential PET-MAD and D3(BJ), 6 runs (188 to 205 atoms): 2,350 to 4,671 s each on 16 vCPUs (AMD EPYC, Intel Xeon).", "search for low forms with the learned potential PET-MAD and D3(BJ) (192 atoms): 2,441 s on 32 vCPUs (Intel Xeon).", "rev-vdW-DF2 single point in our DFT code, with a search for lower electronic states, 4 runs (188 to 205 atoms): 71 to 220 s each on 16 vCPUs (AMD EPYC, AMD EPYC 9755).", "RPBE single point in our DFT code, with a search for lower electronic states, 4 runs (188 to 205 atoms): 50 to 176 s each on 16 vCPUs (AMD EPYC, AMD EPYC 9755).", "HSE06-D3(BJ) single point in our DFT code, with a search for lower electronic states, 2 runs (188 to 192 atoms): 20 to 21 s each on one H200.", "ωB97M-V single point in our DFT code, with a search for lower electronic states (192 atoms): 58 s on one H200.", "HSE06-D3(BJ) single point in our DFT code, with a search for lower electronic states (205 atoms): 1,068 s on 16 vCPUs (Intel Xeon).", "a run of our DFT code that needed more memory (205 atoms): 829 s on 16 vCPUs (AMD EPYC).", "ωB97M-V single point in our DFT code, with a search for lower electronic states, 3 runs (188 to 205 atoms): 59 to 72 s each on one H100.", "search for a molecule's low forms with the learned potential OrbMol-v2, 3 runs (4 to 30 atoms): 16 to 65 s each on 8 vCPUs (AMD EPYC, Intel Xeon).", "r²SCAN+rVV10 relaxation of a molecule in our DFT code, with the learned potential OrbMol-v2 choosing the steps, 3 runs (4 to 30 atoms): 16 to 55 s each on 16 vCPUs (AMD EPYC).", "r²SCAN+rVV10 single point of a molecule in our DFT code, with a search for lower electronic states, 2 runs (4 to 13 atoms): 29 to 38 s each on 8 vCPUs (AMD EPYC).", "rev-vdW-DF2 single point of a molecule in our DFT code, with a search for lower electronic states, 2 runs (4 to 13 atoms): 20 to 22 s each on 8 vCPUs (AMD EPYC).", "RPBE single point of a molecule in our DFT code, with a search for lower electronic states, 2 runs (4 to 13 atoms): 10 to 13 s each on 8 vCPUs (AMD EPYC).", "HSE06-D3(BJ) single point of a molecule in our DFT code, with a search for lower electronic states, 2 runs (4 to 13 atoms): 23 to 32 s each on 8 vCPUs (AMD EPYC).", "ωB97M-V single point of a molecule in our DFT code, with a search for lower electronic states, 2 runs (4 to 13 atoms): 61 to 83 s each on 8 vCPUs (AMD EPYC).", "r²SCAN+rVV10 single point of a molecule in our DFT code, with a search for lower electronic states (30 atoms): 58 s on 16 vCPUs (AMD EPYC).", "rev-vdW-DF2 single point of a molecule in our DFT code, with a search for lower electronic states (30 atoms): 36 s on 16 vCPUs (AMD EPYC).", "RPBE single point of a molecule in our DFT code, with a search for lower electronic states (30 atoms): 63 s on 16 vCPUs (Intel Xeon).", "HSE06-D3(BJ) single point of a molecule in our DFT code, with a search for lower electronic states (30 atoms): 116 s on 16 vCPUs (AMD EPYC).", "ωB97M-V single point of a molecule in our DFT code, with a search for lower electronic states (30 atoms): 186 s on 16 vCPUs (AMD EPYC).", "HSE06-D3(BJ) single point in our DFT code, with a search for lower electronic states (188 atoms): 21 s on one H100.", "r²SCAN+rVV10 single point of the bulk crystal in our DFT code, with a search for lower electronic states (8 atoms): 5 s on 16 vCPUs (AMD EPYC).", "rev-vdW-DF2 single point of the bulk crystal in our DFT code, with a search for lower electronic states (8 atoms): 5 s on 16 vCPUs (AMD EPYC).", "RPBE single point of the bulk crystal in our DFT code, with a search for lower electronic states (8 atoms): 4 s on 16 vCPUs (AMD EPYC).", "HSE06-D3(BJ) single point of the bulk crystal in our DFT code, with a search for lower electronic states (8 atoms): 56 s on 16 vCPUs (AMD EPYC).", "ωB97M-V single point of the bulk crystal in our DFT code, with a search for lower electronic states (8 atoms): 18 s on one H200."]}